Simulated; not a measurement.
{"formula": "Mg4GeS6", "space_group": "Cc", "property": "relaxed structure and formation energy", "method": {"name": "r²SCAN", "program": "dft", "known_error": "On compounds other than oxides and halides in our tests, it missed measured formation enthalpies by 0.06 eV per atom and volumes by 1.6% on average. Its competing phases and elements may have used any of our builds. Put on one zero, their energies agreed within 0.13 meV per atom in nine of ten, but about one magnetic run in fifty ended in another state."}, "notes": ["A learned potential took the relaxation's first steps, and DFT finished it. No distortion of lower symmetry was looked for, except any that an order of spins or orbitals brings, so the crystal may be unstable against one.", "The hull is built from a list of measured and predicted phases of these elements, in the same method. Most of those were relaxed by a learned potential and then loosely by DFT, which in a few left the potential's cell as it was.", "A label such as Mg1 counts that element's sites, in the structure's order.", "The formation energy is relative to hcp Mg, diamond Ge and orthorhombic S₈.", "Our list of phases has no other structure of this formula, so none was compared.", "The gap in r²SCAN is typically 20 to 30% too narrow, by our tests."], "values": {"formation_energy_eV_per_atom": -1.293, "energy_above_hull_meV_per_atom": 60, "cohesive_energy_eV_per_atom": 3.88, "band_gap_eV": 2.53, "gap_is_direct": true, "least_direct_gap_eV": 2.53, "density_g_per_cm3": 2.47, "volume_Å3_per_atom": 22.1, "magnetic_order": "none", "dimensions_of_bonding": 3, "is_polar": true, "nearest_neighbours_Å": {"Ge–S": 2.18, "Mg–S": 2.47}, "neighbours": {"Mg1, Mg3 and Mg4": "4 S at 2.47 to 2.56 Å [MgS₄, with angles of 85 to 125°]", "Mg2": "5 S (4 at 2.49 to 2.61 and 1 at 3.07 Å)", "Ge": "4 S (2 at 2.18 and 2 at 2.20 Å) [GeS₄ tetrahedron, angles 104 to 113°]", "S1, S2 and S5": "1 Ge at 2.18 to 2.20 Å and 2 Mg at 2.48 to 2.61 Å", "S3": "1 Ge at 2.20 Å and 3 Mg (1 at 2.48, 1 at 2.56 and 1 at 3.07 Å)", "S4 and S6": "4 Mg at 2.47 to 2.52 Å"}, "shortest_distances_of_other_pairs_Å": {"Mg–Ge": 3.44, "Mg–Mg": 3.69}, "lowest_mixture_of_other_formulas": [{"formula": "Mg2GeS4", "space_group": "Pnma", "share_of_atoms": 0.636, "formation_energy_eV_per_atom": -1.168, "structure_is_from": "the Materials Project"}, {"formula": "MgS", "space_group": "Fm-3m", "share_of_atoms": 0.364, "formation_energy_eV_per_atom": -1.677, "structure_is_from": "the Materials Project"}], "energy_above_that_mixture_meV_per_atom": 60}, "structure": {"cell": {"a": 12.186, "b": 6.945, "c": 12.245, "beta": 110.26}, "sites": [["Mg", "4a", 0, 0.089, 0], ["Mg", "4a", 0.136, 0.3137, 0.3494], ["Mg", "4a", 0.3235, 0.385, 0.691], ["Mg", "4a", 0.3465, 0.1123, 0.0003], ["Ge", "4a", 0.0708, 0.2213, 0.7514], ["S", "4a", 0.123, 0.4786, 0.6768], ["S", "4a", 0.1395, 0.0423, 0.2034], ["S", "4a", 0.145, 0.2721, 0.9405], ["S", "4a", 0.3243, 0.2401, 0.5069], ["S", "4a", 0.3799, 0.2705, 0.1913], ["S", "4a", 0.4528, 0.2811, 0.887]], "relaxed_in": "r²SCAN", "before_relaxation": {"source": "a calculated one from the Alexandria database", "space_group": "Cc", "cell": {"a": 12.245, "b": 7, "c": 12.311, "beta": 110.23}, "sites": [["Mg", "4a", 0, 0.0874, 0], ["Mg", "4a", 0.1366, 0.3113, 0.3492], ["Mg", "4a", 0.3244, 0.3862, 0.691], ["Mg", "4a", 0.3472, 0.1112, 0.0004], ["Ge", "4a", 0.0715, 0.2212, 0.7521], ["S", "4a", 0.1237, 0.4794, 0.6776], ["S", "4a", 0.1402, 0.0425, 0.2033], ["S", "4a", 0.1459, 0.2708, 0.9418], ["S", "4a", 0.3249, 0.2403, 0.5071], ["S", "4a", 0.3798, 0.2699, 0.191], ["S", "4a", 0.4532, 0.281, 0.8869]]}}, "notes_on_the_results": {"notes": ["Through their 4 S, Mg1 and Mg4 each share corners with 9 Mg (Mg–S–Mg 96 to 130°) and 2 Ge. Through its 5 S, Mg2 shares an edge with 1 Ge, and corners with 10 Mg (Mg–S–Mg 102 to 130°) and 1 Ge. Through its 4 S, Mg3 shares corners with 8 Mg (Mg–S–Mg 96 to 118°) and 2 Ge. Through its 4 S, Ge shares an edge with 1 Mg, and corners with 7 Mg.", "No moments survive from a start with parallel spins.", "The band gap is direct, at Γ."]}, "run_times": {"relaxation_and_ground_state": ["The learned potential PET-MAD, first guess at the structure, which DFT may not use (22 atoms): 13 s on 4 vCPUs (AMD EPYC).", "r²SCAN single point, 2 runs (22 atoms): 12 s (24 k-points, spin-polarised) and 14 s (81 k-points) on 16 vCPUs (AMD EPYC).", "r²SCAN relaxation (22 atoms, 24 k-points, 5 steps): 15 s on 16 vCPUs (AMD EPYC).", "r²SCAN single point with band energies (22 atoms, 24 k-points, bands at 54 k-points): 29 s on 16 vCPUs (AMD EPYC).", "r²SCAN single point with band energies (22 atoms, 24 k-points, bands at 5 k-points): 21 s on 4 vCPUs (AMD EPYC).", "Together these used 21 vCPU-minutes."]}}